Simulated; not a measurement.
{"property": "adsorption energy", "adsorbate": "EtNH2", "adsorbate_name": "ethylamine", "adsorbate_formula": "C2H7N", "surface": "bare monoclinic ZrO₂(-111)", "series": ["Adsorption of ammonia and the primary amines, RNH2, on bare monoclinic ZrO₂(-111), changing the group R", "Adsorption of ethyl compounds, EtX, on bare monoclinic ZrO₂(-111), changing the head group X", "Adsorption of EtNH2 on bare oxides, changing the oxide"], "definition": "The energy of the slab with one adsorbate, less those of the relaxed clean slab and the free adsorbate, so that a negative one means binding. It has no zero-point, thermal or spin–orbit term.", "method": "Plane-wave PAW DFT in our DFT code, with a dipole correction and Gaussian smearing of 0.01 eV, extrapolated to none. r²SCAN+rVV10 relaxed the slabs at a cutoff of 570 eV with the Γ point. rev-vdW-DF2, RPBE-D3, HSE06-D3 and ωB97M-V are self-consistent single points on those structures, at 510 eV (570 for ωB97M-V). D3 is the dftd3 library's, with zero damping for RPBE and Becke–Johnson damping for HSE06. VASP 6.6.1 repeated the main single points at 600 eV, from two starts of the spins and with a free moment. In at least one of VASP's single points the second start didn't finish, so the first was taken. The free adsorbate is in a box, at Γ, relaxed from a conformer that the learned potential OrbMol chose. Our DFT code's cutoffs are the middle of a smooth edge, and its single points have its search for lower electronic states. The slab's runs have no spin, and that with the adsorbate was tested for a magnetic state.", "slab": "The slab was cut from the bulk crystal, with 3 trilayers, of which the lowest is held. Its back is bare and relaxed. Its cell has 72 O and 36 Zr, and one adsorbate on one side, which is 0.75 per nm².", "search": "The learned potential PET-MAD with D3 proposed poses from 80 starts and 48 further moves. DFT took a few steps in 10 trials, and went on to relax 4. The search was for the whole molecule, and didn't look for its reactions, whose products may lie much lower. Starts were put in contact, so a barrier may lie between the gas and a structure here.", "known_errors": "Against 25 measured energies of small molecules on bare MgO, TiO₂ and ZnO, r²SCAN+rVV10 passed our check. It missed them by 0.12 eV on average (20% of their mean), always binding too strongly, and changes between like cases by 0.08 eV (23%). The other methods' errors in the energies were 9% in rev-vdW-DF2, 17% in RPBE-D3, 24% in HSE06-D3 and 19% in ωB97M-V. In 76 adsorptions of molecules on silicon and, less often, its oxide and nitride, mostly weak ones, the mean differences from our values corrected to CCSD(T) were 8% (0.05 eV) for r²SCAN+rVV10, 10% for rev-vdW-DF2, 12% for ωB97M-V, 15% for RPBE-D3 and 17% for HSE06-D3. In 70 random cases, two searches that were at least as thorough as this one differed by over 0.05 eV in five (by up to 1.2 eV, or about 50%), and in a sixth only one of them found a minimum with the molecule whole. So a lower structure is missed in a few per cent or more. In 25 cases, 1.3 to 2 times the area moved the energy by 0.02 eV on average (1%), and 0.19 at most. In 27 cases on nine crystalline faces, a slab half as thick again moved it by 0.01 eV on average (1%) and 0.08 at most, but on rutile TiO₂(110) the thickness moved it by up to 0.3 eV (12%).", "adsorption_energy_eV": {"r²SCAN+rVV10": -1.57, "rev-vdW-DF2": -1.42, "RPBE-D3": -1.41, "HSE06-D3": -1.62, "ωB97M-V": -1.61, "r²SCAN+rVV10 in VASP": -1.57}, "agreement": "The 5 functionals agree on the sign. They span 0.21 eV, or 13% of r²SCAN+rVV10's value.", "log10_of_the_desorption_rate_per_s": {"about": "Only an estimate, which takes the binding energy for the barrier. Its prefactor of 1e16 per second is assumed, and could be off by two or three powers of ten. Each 0.1 eV of error in the energy is about another, and r²SCAN+rVV10 mostly binds too strongly, so the true rate is probably higher, and may lie outside the range. A reaction may come first.", "150 °C": {"r²SCAN+rVV10": -3, "range_over_the_functionals": [-3, -1]}, "300 °C": {"r²SCAN+rVV10": 2, "range_over_the_functionals": [2, 4]}}, "in_r²SCAN+rVV10": {"geometry": {"about": "A bond here is a distance within 0.4 Å of the sum of two covalent radii, or 0.3 Å with H.", "binding": "Its N is bonded to 1 Zr of the surface. It donates 1 hydrogen bond.", "bonds_to_the_surface": {"adsorbate N (which had bonds to 1 C and 2 H) to surface Zr (which had bonds to 6 O)": {"ang": [2.38], "bond_index_ICOBI": [0.39]}}, "hydrogen_bonds_ang": [{"adsorbate N–H···O": 1.93}], "height_of_its_lowest_N_over_the_outermost_O_ang": 0.95, "its_most_changed_bonds_free_and_adsorbed_ang": {"N–H": [[1.013, 1.034], [1.014, 1.016]], "C–N": [[1.464, 1.477]]}, "angles_free_and_adsorbed_deg": {"at its bonded N": [[106.4, 109.8, 110.5], [107.5, 108.7, 109.5]]}, "largest_move_in_the_slab_but_for_H_ang": {"O": 0.3}, "shortest_distance_to_its_periodic_images_ang": 9.05}, "parts_of_the_energy_eV": {"straining_the_slab": 0.28, "straining_the_adsorbate": 0.04, "joining_the_two_in_those_shapes": -1.89}, "rVV10's_term_within_the_whole_eV": -0.31, "bader_charges_e": {"net_on_the_adsorbate's_atoms": 0.07, "at_its_closest_bonds_before_and_after": {"adsorbate N (which had bonds to 1 C and 2 H)": [-1.04, -1.16], "surface Zr (which had bonds to 6 O)": [2.65, 2.66]}}, "dipole_of_the_free_adsorbate_debye": 1.26, "shift_of_the_vacuum_level_on_adsorption_eV": -0.58, "other_relaxed_structures": [{"binding": "Its N is bonded to 1 Zr of the surface. It donates 1 hydrogen bond.", "closest_bonds": ["adsorbate N (which had bonds to 1 C and 2 H) to surface Zr (which had bonds to 6 O), 2.38 Å"], "energy_from_the_same_zero_eV": -1.54}], "structure": {"about": "In Å, from the slab's nearest atom, with z along the outward normal.", "cell_ang": [[11.97, 0.0, 0.0], [-4.981, 11.115, 0.0], [0.0, 0.0, 30.0]], "adsorbate": ["C 1.00 4.47 2.30", "C 0.43 3.13 1.87", "N 1.34 2.42 0.95", "H 1.11 5.15 1.46", "H 0.34 4.95 3.02", "H 1.97 4.34 2.78", "H 0.23 2.50 2.75", "H -0.53 3.26 1.36", "H 2.26 2.34 1.38", "H 0.98 1.47 0.79"], "nearest_atoms_of_the_slab": ["O 0.00 0.00 0.00", "Zr 1.66 3.00 -1.34", "O 3.65 2.57 -0.59", "O -0.36 2.43 -1.23", "O 0.50 4.79 -1.07", "O 0.64 7.31 0.00", "O -2.72 2.69 -0.43", "Zr -1.52 4.22 -1.21", "O 2.08 1.00 -1.94", "Zr -1.58 0.78 -0.95", "Zr 1.73 6.47 -1.44", "Zr 1.07 -0.93 -1.44", "O 3.61 6.39 -0.45", "O 2.94 -1.01 -0.44", "Zr 4.15 0.53 -1.18"]}}, "orbital_levels_from_the_vacuum_eV": {"about": "A thin slab's edges differ from a thick crystal's, and may be those of either face. An empty level within 1.2 eV of the vacuum is left out.", "r²SCAN+rVV10": {"clean_slab_over_the_whole_zone": {"highest_filled": -6.85, "lowest_empty": -2.74}, "free_adsorbate": {"highest_filled": -5.68}, "with_the_adsorbate_on_the_mesh": {"highest_filled": -6.3, "lowest_empty": -2.13, "shares_of_those_on_the_adsorbate": [0.0, 0.0]}}, "HSE06": {"clean_slab_over_the_whole_zone": {"highest_filled": -7.54, "lowest_empty": -2.34}, "free_adsorbate": {"highest_filled": -6.49}, "with_the_adsorbate_on_the_mesh": {"highest_filled": -6.99, "lowest_empty": -1.74, "shares_of_those_on_the_adsorbate": [0.0, 0.0]}}}, "runs_below": "They are those on the slab with its adsorbate, and any that ran out of memory. The references' had like inputs, and are left out with their warnings. The first steps were stopped after six on purpose, which our DFT code can call a failure.", "run_times": ["search for poses with the learned potential PET-MAD-S 1.6.0 and D3 (118 atoms): 920 s on 16 vCPUs (AMD EPYC).", "r²SCAN+rVV10 first steps from several poses in our DFT code, 3 runs (118 atoms): 483 to 930 s each on 8 vCPUs (Intel Xeon).", "r²SCAN+rVV10 relaxation in our DFT code, 4 runs (118 atoms): 39 to 891 s each on 8 vCPUs (AMD EPYC, Intel Xeon).", "run in our DFT code that needed more memory, 2 runs: 396 to 1,185 s each on 8 vCPUs (Intel Xeon).", "r²SCAN+rVV10 single point in our DFT code (118 atoms): 158 s on 16 vCPUs (AMD EPYC).", "r²SCAN+rVV10 single point in our DFT code (118 atoms): 211 s on 8 vCPUs (AMD EPYC).", "rev-vdW-DF2 and RPBE single points in our DFT code (118 atoms): 37 s on 8 vCPUs (AMD EPYC).", "HSE06 single point in our DFT code (118 atoms): 590 s on 8 vCPUs (Intel Xeon).", "ωB97M-V single point in our DFT code (118 atoms): 1,343 s on 16 vCPUs (AMD EPYC)."]}